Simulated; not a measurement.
{"formula": "LaRh0.5Co1.5Ge2", "space_group": "I4/mmm", "property": "random alloy", "of": {"alloy": "La(Rh1-xCox)2Ge2", "x": 0.75}, "method": {"name": "r²SCAN on a special quasirandom cell of 60 atoms, at 0 K and without the entropy of mixing", "program": "The DFT code, and icet 4.0 for the arrangement", "known_error": "We have no test on such alloys, and in our tests on eight alloys of two metals, the mixing energy missed the measured or fitted one by 17 meV per atom on average, and by 48 in Cu–Au."}, "notes": ["In our tests on metals, r²SCAN made strong magnets' moments 14% too large on average, and gave moments to many that have no magnetic order, which can also shift a mixing energy.", "The distances are means over each shared site's 4 nearest atoms.", "The formation energy is relative to double hcp La, ferromagnetic fcc Co (lower in r²SCAN than its usual form), fcc Rh and diamond Ge.", "r²SCAN puts the magnetic metals Cr, Fe and Co too low in energy beside many of their compounds, so one that has been made can seem unstable, most of all where that element is among its competing phases. In our tests, the formation energies of CoSb, Co₂P, Zr₂Co, HfCo₂, FeGe, FeSi and Cr₃Si lay about 0.1 to 0.2 eV per atom above measured ones, but those of Pt's alloys with Cr or Fe (CrPt₃, FePt, FePt₃ and Fe₃Pt) lay about as far below."], "structure": {"cell": {"a": 4.18, "c": 10.159}, "sites": [["La", "2a", 0, 0, 0], [{"Rh": 0.25, "Co": 0.75}, "4d", 0, 0.5, 0.25], ["Ge", "4e", 0, 0, 0.3642]], "relaxed_in": "r²SCAN", "starting_structure": "one between the relaxed LaRh2Ge2 and LaCo2Ge2, both begun in the structure of LaRh2Ge2, which is a calculated one from the Materials Project"}, "values": {"mixing_energy_meV_per_atom": 1.6, "interaction_parameter_eV_per_shared_site": 0.021, "formation_energy_eV_per_atom": -0.643, "net_spin_moment_μB_per_atom": null, "mean_sizes_of_spin_moments_in_atomic_spheres_μB": {"Co": 1.2, "Rh": 0.08}, "density_g_per_cm3": 7.94, "volume_Å3_per_atom": 17.74, "volume_above_vegards_law_percent": 0.4, "mean_nearest_neighbour_distances_Å": {"Rh–Ge": 2.45, "Co–Ge": 2.37}}, "ground_state": {"method": "r²SCAN", "program": "dft", "energy_above_hull_meV_per_atom": 2}, "notes_on_the_results": {"notes": ["The mixing energy takes the end members on the cell's own k-points, and would be 1.8 meV per atom with them on their usual meshes. In our tests on small cells of metals, the k-points left errors of up to 4 meV per atom in the mixing energy.", "The cell's spins were started in the antiferromagnetic order that was found for LaCo2Ge2. No other start was tried, so a lower state may exist, and a real alloy's spins may be disordered. The mixing energy is taken from each end member's own lowest state, which for LaRh2Ge2 has no moments.", "The cell's net moment of 0.02 μB per atom doesn't count as a value, since it depends on how this one arrangement shares the atoms between the two directions of spin.", "The structure is the supercell's average, in LaRh2Ge2's symmetry, and the atoms lie up to 0.11 Å from its sites. A learned potential took the relaxation's first steps, and DFT finished it."]}, "run_times": {"this_property": ["r²SCAN single point, 12 runs: from 7 s (5 atoms, 400 k-points, light settings) to 14 s (10 atoms, 196 k-points, spin-polarised, light settings) on 4 vCPUs (AMD EPYC), summing to 2.1 min.", "r²SCAN relaxation, 2 runs (5 atoms): 15 s (400 k-points, 5 steps) and 22 s (972 k-points, 4 steps) on 4 vCPUs (AMD EPYC).", "r²SCAN single point with band energies (5 atoms, 512 k-points, bands at 210 k-points): 14 s on 4 vCPUs (AMD EPYC).", "The learned potential PET-OMat, first guess at the structure, which DFT may not use (5 atoms): 8 s on 4 vCPUs (AMD EPYC).", "r²SCAN single point, 15 runs: from 6 s (5 atoms, 400 k-points, light settings) to 20 s (10 atoms, 216 k-points, spin-polarised, light settings) on 4 vCPUs (AMD EPYC), summing to 3.2 min.", "r²SCAN single point, 9 runs (spin-polarised): from 7 s (10 atoms, 256 k-points, light settings) to 12 min (60 atoms, 5×5×5 k-mesh) on 16 vCPUs (AMD EPYC), summing to 14 min.", "r²SCAN relaxation (5 atoms, 512 k-points, spin-polarised, 6 steps): 32 s on 4 vCPUs (AMD EPYC).", "r²SCAN relaxation, 6 runs (spin-polarised): from 12 s (5 atoms, 1,125 k-points, 4 steps) to 10 min (60 atoms, 48 k-points, 5 steps) on 16 vCPUs (AMD EPYC), summing to 12 min.", "r²SCAN single point with band energies (10 atoms, 576 k-points, bands at 207 k-points, spin-polarised): 28 s on 16 vCPUs (AMD EPYC).", "The learned potential PET-OMat, relaxations of the shaken end members, with the choice of their supercell (60 atoms): 27 s on 4 vCPUs (AMD EPYC).", "icet and the learned potential PET-OMat, search for a special quasirandom structure, and its relaxation to start DFT from (60 atoms): 31 s on 4 vCPUs (AMD EPYC).", "Together these used 7.4 vCPU-hours.", "Its runs, timed or not, include those on its pure end members."]}}